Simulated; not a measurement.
{"fragment": "H2", "formula": "H2", "covered_by": "I*, 7 in the cell, or 6.3 a nm²", "face": "Mo(321)", "about": "Part of a network of reactions for the thermal atomic layer deposition of Mo on itself. The slab was cut from the crystal at rev-vdW-DF2's lattice (a = 3.149 Å), and is 8.2 Å thick, with its lowest 45% of atoms held. It has narrow (110) terraces, between close-packed steps. In rev-vdW-DF2's tests of this slab with Cl, CO and an adatom, a finer k-mesh than the energies' moved an energy of adsorption by up to 0.02 eV (0.9%), a wider cell (where the site was the same) by 0.010 eV (0.5%), and more held layers by 0.007 eV (0.4%), where the percentages are of those energies' mean size.", "method": "Plane-wave PAW DFT in our DFT code. rev-vdW-DF2 made the structures and vibrations, from starts that learned potentials proposed, and r²SCAN+rVV10, optB88-vdW and RPBE are single points on those structures. optB88-vdW is close kin to rev-vdW-DF2, so their agreement shows little. RPBE has no dispersion, so it binds large fragments too weakly, to the slab and to each other. A star marks what is adsorbed. Energies are electronic, with no zero-point energy unless they say so. PET-MAD ran with D3 dispersion. The slab is Mo66, with its lowest 30 atoms held, in a cell of 1.11 nm² by 27.5 Å, with a dipole correction. Its k-mesh is 2×2 shifted for structures and 3×3 for energies, which are extrapolated from a Gaussian smearing of 0.2 eV. Each energy had a search for lower electronic states. rev-vdW-DF2's also tested for a magnet, and the other methods have spin only where it found one. In a bond or a structure the slab's atoms are marked (s) and the layer's (l), and z is from the slab's highest atom under the layer alone. Atoms count as bonded within 1.22 times the sum of their covalent radii plus 0.1 Å, and hollows of different stacking aren't told apart. Wavenumbers are with the slab held still, so by the reduced mass the stretch of a bond to one of its atoms is too low, by up to about half where that atom is much the lighter. The layer is held still too, so the stretch of a heavy atom's bond to one of its light atoms can be several times too low. The layer's copies are spectators, and whatever the equation names is added to them. Every structure has that same count, which stay whole on the slab but are arranged anew, and its energy is taken against the layer alone, as its own search arranged it, which needn't be the lowest way. What is added can squeeze the spectators into the rest of a small cell, which can cost more than on a wide face at this coverage. Only a metal atom that is added, bare or in a complex, may bond to spectators, and not if one of its ligands is their like. Any other bond to one counts as another species, and so as another step. Whether such a layer would form, or last at a process's temperature, isn't tested here.", "the_layer_alone_in_rev-vdW-DF2": {"copies_by_their_bonds": {"I to 3 Mo": 3, "I to 2 Mo": 3, "I to 5 Mo": 1}}, "known_errors": ["Against 9 binding energies of H, O and small molecules on Ru, Rh and Ir, derived from measurements, the mean absolute error was 0.33 eV (29% of the mean size) in rev-vdW-DF2, 0.49 (43%) in r²SCAN+rVV10, 0.33 (29%) in optB88-vdW and 0.29 (25%) in RPBE. In rev-vdW-DF2, all of them were too strong. RPBE's error is mostly that of NH₃ and two alkanes, which it binds too weakly or not at all. In rev-vdW-DF2, 7 differences between them of over 0.2 eV (0.61 on average) were 25% off, and 100% had the right sign. So rev-vdW-DF2 missed our pass mark (0.2 eV and 25%, with differences under 50% off and 85% right in sign). Trends between faces are barely tested. No measured case had a halogen, a precursor or a large ligand, or was on Mo or a compound.", "That check is of clean faces. Among spectators only two values were checked, water's binding among O on Ru and CO's barrier to burning among O on Rh (with 0.44 of a layer, against the measured 0.5), and the mean absolute error was 0.18 eV (20% of the mean size) in rev-vdW-DF2, 0.33 (37%) in r²SCAN+rVV10, 0.18 (21%) in optB88-vdW and 0.27 (30%) in RPBE. These are too few for a pass.", "A lower arrangement may exist. A fragment that is no step's reactant has seldom had such a start.", "Of 161 random states and tops on covered faces, a search twice as long from another seed found one lower by over 0.1 eV for 29 (18%), by 1.12 eV at most, and only a higher one for 25. It found one for 1 of the 2 that had none.", "In 14 random cases with no spin in the narrower cells, VASP's r²SCAN+rVV10 gave the saddles' heights over their two ends within 0.008 eV of this program's on average (1.0% of their mean size), and 0.04 eV at worst."], "search": "The learned potential PET-MAD relaxed 56 starts, and then 32 changes to the lowest. The starts brought the free molecule down onto the layer or into a hole in it, or took its poses from the clean face, so a lower form may lie behind a barrier. Some were set aside, as it broke up (3 starts); it left the surface (2 starts). Another learned potential relaxed the lowest again. DFT relaxed 5 of the proposed structures.", "reaction": "H2(g) → H2*", "its_energy_eV": {"covered": {"rev-vdW-DF2": -0.05, "r²SCAN+rVV10": -0.04, "optB88-vdW": -0.07, "RPBE": 0.01, "range": "0.08 eV, of values near zero (0.03 eV without RPBE)", "signs": "too near zero to tell"}, "clean": {"rev-vdW-DF2": -0.44, "r²SCAN+rVV10": -0.57, "optB88-vdW": -0.41, "RPBE": -0.27}}, "rise_from_the_clean_face_eV": {"rev-vdW-DF2": 0.39, "r²SCAN+rVV10": 0.53, "optB88-vdW": 0.34, "RPBE": 0.28, "range": "0.25 eV, 65% of their mean size (0.19 eV without RPBE)", "signs": "agree"}, "entrance": {"about": "A rough estimate of what it costs to get through the layer. PET-MAD pressed the molecule through the layer onto the slab and lifted it off in several ways, and DFT relaxed only the highest point of the lowest one or two, with the height of its centre held and springs that keep its bonds from stretching far, which can raise it. A point whose layer then moved by over 0.8 Å is passed over, so the easiest way in may be lower. It lay 2.5 Å from the slab. That is no saddle, it includes any rearranging of the layer, and the factor has no entropy. The layer moved by up to 0.8 Å in that relaxation, so a point further in may lie higher.", "above_the_free_molecule_eV": {"rev-vdW-DF2": 0.38, "r²SCAN+rVV10": 0.3, "optB88-vdW": 0.43, "RPBE": 0.68, "range": "0.38 eV, 85% of their mean size (0.13 eV without RPBE)", "signs": "agree"}, "°C": [200, 300, 400], "log10_Boltzmann_factor": {"rev-vdW-DF2": [-4.0, -3.3, -2.8], "r²SCAN+rVV10": [-3.2, -2.7, -2.3], "optB88-vdW": [-4.6, -3.8, -3.2], "RPBE": [-7.3, -6.0, -5.1], "range": [4.1, 3.3, 2.8], "range_without_RPBE": [1.4, 1.1, 0.9]}}, "in_rev-vdW-DF2": {"bonded": "it lies clear of the slab", "bonded_on_the_clean_face": "H to 1 Mo (×2)", "bonds_to_the_slab_Å": "none, and the nearest contact is 5.27 Å", "own_bonds_Å": {"H1–H2": 0.75}, "bader_charge_e": -0.01, "bader_charges_e": {"H1": -0.01, "H2": -0.0}, "work_function_eV": {"the_layer_alone": 4.52, "with_it": 4.51}, "wavenumbers_cm-1": "44i 66 109 120 124 4280", "to_the_nearest_spectators_Å": ["H1–I(l) 3.70", "H1–I(l) 3.71", "H1–I(l) 3.79"], "structure_Å": "H1 0.00 0.00 4.31; H2 -0.13 -0.62 4.72; I(l) 0.50 3.11 2.37; I(l) 0.94 -1.60 1.10; I(l) -2.14 0.53 1.23"}, "notes": ["H2* is bound differently on the clean face (H to 1 Mo (×2)), so the two faces' values are of unlike states."], "doubts": ["Some of these results are doubtful; see the notes after them."], "notes_on_the_results": {"doubts": ["In rev-vdW-DF2 1 of 5 starts of H2* didn't stay as they were. The lowest of those became 2 H*, 0.71 eV below the given state, which may be short-lived.", "On PET-MAD 8 of 40 starts of H2* on the clean face broke up, so it may split as it lands. Its state is only the lowest that stayed whole."]}, "run_times": ["a search for a fragment's layers with the learned potential PET-MAD (78 atoms): 1,413 s on 16 vCPUs (AMD EPYC).", "anneals by molecular dynamics, and relaxations with a learned potential, and not DFT (73 atoms): 92 s on one shared H100.", "relaxations with a learned potential, and not DFT, 2 runs (73 to 75 atoms): 1 s each on one shared H100.", "rev-vdW-DF2 relaxation of a slab in our DFT code, 9 runs (73 to 75 atoms): 104 to 423 s each on 16 vCPUs (AMD EPYC, Intel Xeon).", "rev-vdW-DF2 single point on a slab in our DFT code, with a search for lower electronic states, 7 runs (73 to 75 atoms): 36 to 613 s each on 16 vCPUs (AMD EPYC, Intel Xeon).", "a search for a fragment's poses with the learned potential PET-MAD (68 atoms): 191 s on 16 vCPUs (AMD EPYC).", "a search for a fragment's poses among spectators with the learned potential PET-MAD (75 atoms): 242 s on 16 vCPUs (AMD EPYC).", "r²SCAN+rVV10 single point on a slab in our DFT code, with a search for lower electronic states, 4 runs (73 to 75 atoms): 178 to 256 s each on 16 vCPUs (AMD EPYC, Intel Xeon).", "optB88-vdW single point on a slab in our DFT code, with a search for lower electronic states, 4 runs (73 to 75 atoms): 51 to 128 s each on 16 vCPUs (AMD EPYC, Intel Xeon).", "RPBE single point on a slab in our DFT code, with a search for lower electronic states, 4 runs (73 to 75 atoms): 51 to 95 s each on 16 vCPUs (AMD EPYC, Intel Xeon).", "rev-vdW-DF2 force constants of an adsorbate by finite differences in our DFT code (75 atoms): 424 s on 16 vCPUs (Intel Xeon).", "rev-vdW-DF2 relaxation with a molecule's height held in our DFT code, with the learned potential PET-MAD choosing the steps, 2 runs (75 atoms): 171 to 320 s each on 16 vCPUs (AMD EPYC, Intel Xeon)."]}